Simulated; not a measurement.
{"formula": "Mn3Rh", "space_group": "Pm-3m", "property": "Raman spectrum", "method": {"name": "harmonic modes at Γ, from force constants by displacements in r²SCAN", "program": "The DFT code, with our own scripts for the modes and their symmetries", "known_error": "In our tests on 8 metals, half of 23 measured Raman lines were met within 2.1%, but three were 13 to 15% off."}, "notes": ["The magnetic order has less symmetry than the atoms, and the modes are averaged over its domains, so any splitting that it causes is left out.", "Scattering by magnons is left out.", "The k-points can move a metal's low modes far: in our tests a denser mesh raised one by half in one metal, and made a large imaginary one real in another.", "The remaining notes are on the crystal's structure and ground state.", "r²SCAN can give a metal moments that are too large, or that the real one lacks, and can choose the wrong order.", "r²SCAN's large moments on Mn made several metals' volumes over 5% too large in our tests."], "caution": "The crystal's structure or ground state is in some doubt; see the notes after the results.", "structure": {"cell": {"a": 3.83}, "sites": [["Mn", "3c", 0, 0.5, 0.5], ["Rh", "1a", 0, 0, 0]], "relaxed_in": "r²SCAN", "starting_structure": "a measured one from the Crystallography Open Database"}, "values": {"lines_allowed_by_symmetry": 0, "strongest_line_cm-1": null, "strongest_line_percent_of_area": null, "strongest_line_efficiency_1e-9_per_cm_per_sr": 0, "total_efficiency_1e-9_per_cm_per_sr": 0, "lines": [], "optical_modes_by_where_symmetry_allows_them": {"infrared": "2T1u", "neither Raman nor infrared": "T2u"}}, "ground_state": {"method": "r²SCAN", "program": "dft", "energy_above_hull_meV_per_atom": 0, "magnetic_order": "ferrimagnetic"}, "notes_on_the_results": {"notes": ["There is no first-order Raman line. Weaker scattering by pairs of phonons isn't calculated.", "A separate calculation of its harmonic spectrum, by frozen waves, found no imaginary mode at its own wavevectors.", "The remaining notes are on the crystal's structure and ground state.", "A non-collinear magnetic order, of which none was calculated, is likely to be lower.", "In its magnetic order, a distortion strains the crystal by up to 2.4%, which is averaged out in the structure that is given."]}, "run_times": {"this_property": ["r²SCAN finite-difference Γ-point phonons with their ground state (4 atoms, 3,456 k-points, spin-polarised): 4.2 min on 16 vCPUs (AMD EPYC)."]}}